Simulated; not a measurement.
{"formula": "SnB4O7", "space_group": "Pmn2_1", "property": "point defect", "of": {"defect": "F on O's site", "site": ["O", "2a", 0, 0.768, 0.3361]}, "method": {"name": "HSE06 supercell at one k-point, with the atoms held where r²SCAN left them after a search in PBEsol, and corrected for its size", "program": "VASP 6.6.1, with our DFT code for the band gap and the permittivities, and pydefect 0.10.1 for the correction"}, "notes": ["Only the nearest neighbours are listed, so longer bonds may be left out.", "The remaining notes are on the crystal's structure and ground state.", "The measured crystal that matches it was made under high pressure, and may be only metastable at normal pressure.", "The gap in r²SCAN is typically 20 to 30% too narrow, by our tests."], "caution": "Some of these results are doubtful; see the notes after them.", "structure": {"cell": {"a": 10.872, "b": 4.451, "c": 4.237}, "sites": [["Sn", "2a", 0, 0.1705, 0], ["B", "4b", 0.1227, 0.6721, 0.445], ["B", "4b", 0.2489, 0.8238, 0.9143], ["O", "2a", 0, 0.768, 0.3361], ["O", "4b", 0.1382, 0.7273, 0.7744], ["O", "4b", 0.143, 0.3591, 0.3645], ["O", "4b", 0.2189, 0.8713, 0.2684]], "relaxed_in": "r²SCAN", "starting_structure": "a measured one from the Crystallography Open Database"}, "values": {"host_band_gap_eV": 4.79, "stable_charges": null, "transition_levels": [{"charges": "+1/-1", "above_valence_band_eV": null, "below_conduction_band_eV": null}]}, "ground_state": {"method": "r²SCAN", "program": "our DFT code", "energy_above_hull_meV_per_atom": 0, "magnetic_order": "none"}, "notes_on_the_results": {"notes": ["Charges from +1 to −1 were calculated, in a supercell of 120 atoms whose images lie 9.6 Å apart. There, at one mean-value k-point, away from Γ, VASP relaxed 13 defect structures with PBEsol, and then, with r²SCAN, the best at each charge that the defect held. A relaxation stops, often at its first step in the second functional, once it is predicted to gain under 4 meV more in the first or 8 meV in the second, and that gain is counted. One that runs out of steps may have up to 50 meV left. The size correction (after Kumagai and Oba) uses a static permittivity of 13 to 27 by axis. Of three sites it is on the one that is lowest at a charge of +1, by 0.09 and 0.61 eV in PBEsol. Its other charges were started only there, and on another site its levels may differ. Of the four sites that O has, only three were calculated.", "VASP then ran HSE06 on three of the defect's structures and on the perfect cell, with the atoms held. Those are the states that were stable in r²SCAN or might become so, and the hybrid hasn't tested any other charge. The valence-band top is the perfect cell's highest level, moved by r²SCAN's step from its k-point to the true top, and the gap of 4.8 eV is HSE06's by our DFT code. These values leave out spin–orbit coupling, which narrows the ground state's gap by 0.05 eV.", "As the Fermi level rises through the gap, the defect's charge seems to go from +1 to −1. (+1/−1) isn't settled: at a charge of 0, the study in r²SCAN, with self-interaction taken out, traps its electron, and the hybrid binds it less than that study does, and by under 0.6 eV if at all, on a structure from that study. Whatever that state's energy, the charges +1 and −1 cross 4.39 eV above the valence-band top and 0.40 eV below the conduction-band bottom, so the donor level is at least that deep. The charge of −1 may not be stable at all, since the state at a charge of 0 may lie lower.", "Counting from the valence-band top, the study from r²SCAN's energies, in the same gap, has (+1/0) at 4.15 eV; (0/−1) unsettled at 4.79 eV. That study's energy at a charge of 0 isn't plain r²SCAN's, whose self-interaction tends to spread a carrier. The trapped electron's energy is taken from its orbital, as calculated in the same structure without that carrier.", "At a charge of +1, it has 2 B at 1.60 to 1.64 Å, where O had 2 B at 1.47 Å and 1 Sn at 2.29 Å (of which 1 Sn is now 2.86 Å away). At a charge of −1, it has 1 B at 1.44 Å and 1 Sn at 2.41 Å, where O had 2 B at 1.47 Å and 1 Sn at 2.29 Å (of which 1 B is now 2.71 Å away), and one B atom has moved 1.1 Å away from the defect's site.", "With self-interaction taken out, the study in r²SCAN traps an electron 0.64 eV from the conduction-band bottom, at a charge of 0. Methods can differ by half an eV or more on such a carrier, even on one structure.", "These further numbers aren't settled. A state at a charge of 0 isn't counted, since a carrier is bound less than in r²SCAN with its self-interaction taken out. If it is counted, then by HSE06's own states, at +1, 0 and −1, the metastable (+1/0) lies 0.11 eV below the conduction-band bottom.", "HSE06 often makes so wide a gap too narrow, by a few tenths of an eV or, in the widest, by over 2 eV, so levels may lie further from one edge or both than is given, and one just inside the true gap may be missed."], "on_the_method": {"known_error": "Twenty donors' levels were 0.13 eV from measured ones on average, but the eight deeper than 0.1 eV were 0.3 off and the worst 1.2."}}, "run_times": {"this_property": ["Our DFT code, r²SCAN single point (24 atoms, 60 k-points): 15 s on 4 vCPUs (AMD EPYC).", "Our DFT code, HSE06 single point with band energies (24 atoms, 36 k-points, bands at 1 k-point): 51 s on 16 vCPUs (AMD EPYC).", "Our DFT code, r²SCAN single point with band energies (24 atoms, 147 k-points, bands at 4 k-points): 25 s on 4 vCPUs (AMD EPYC).", "Our DFT code, r²SCAN DFPT Γ-point phonons, permittivity and Born charges with their ground state (24 atoms, 60 k-points, further k-points of its own for the field's response): 56 s on 16 vCPUs (AMD EPYC).", "pydefect, finite-size charge corrections, 21 runs: 2 to 5 s each on 4 vCPUs (AMD EPYC), summing to 58 s.", "Its runs, timed or not, include those on the perfect crystal, and the semilocal search for the defect's structures."]}}